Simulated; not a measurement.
{"formula": "OsOF3", "space_group": "Cmcm", "property": "effective masses", "method": {"name": "r²SCAN+rVV10 without spin–orbit coupling or phonons, as the bare bands' conductivity masses, averaged over each edge's carriers at 300 K", "program": "The DFT code and BoltzTraP2 26.3.1", "known_error": "We have no test on magnets, whose masses depend strongly on the functional."}, "notes": ["The layers lie in the bc plane.", "A carrier's mass is the harmonic mean over directions.", "The distance to the next band is the least at one k-point, among the states within 0.1 eV of the edge.", "Spin–orbit coupling on its heavy atoms can change the masses markedly.", "The moments are held in their order, which a real crystal may have lost at 300 K. Another order, even of nearly the same energy, can halve or double a heavy mass.", "Values are capped at 50 mₑ. A heavier mass is only rough, and the interpolation's noise can make it far too light.", "The remaining notes are on the crystal's structure and ground state.", "Without a U, the gap in r²SCAN+rVV10 of a compound with moments on an open d shell can be several times too narrow.", "With spin–orbit coupling a gap in r²SCAN+rVV10 is usually too narrow, so it needn't be nearer the real one than the gap without.", "The magnetic orders were compared without spin–orbit coupling, which is strong on Os, and can change which is lowest.", "r²SCAN+rVV10 can choose the wrong magnetic order, or give one to a crystal that really has none."], "caution": "Some of these results are doubtful; see the notes after them.", "structure": {"cell": {"a": 7.956, "b": 5.393, "c": 5.384}, "sites": [["Os", "4c", 0, 0.2224, 0.25], ["O", "4a", 0, 0, 0], ["F", "4b", 0, 0.5, 0], ["F", "8g", 0.2356, 0.2601, 0.25]], "relaxed_in": "r²SCAN+rVV10", "starting_structure": "a calculated one from the Open Quantum Materials Database"}, "values": {"electron_mass_mₑ": 0.63, "electron_masses_by_direction_mₑ": {"along c": 0.23, "along b": 2.3, "along a": "over 50"}, "electron_mass_within_layers_mₑ": 0.42, "electron_density_of_states_mass_mₑ": 3.4, "effective_density_of_conduction_states_at_300_K_per_cm3": 1.6e+20, "distance_to_the_next_conduction_band_of_its_spin_eV": 0.0, "hole_mass_mₑ": 0.98, "hole_masses_by_direction_mₑ": {"along c": 0.38, "along b": 2.5, "along a": "over 50"}, "hole_mass_within_layers_mₑ": 0.65, "hole_density_of_states_mass_mₑ": 4.5, "effective_density_of_valence_states_at_300_K_per_cm3": 2.4e+20, "distance_to_the_next_valence_band_of_its_spin_eV": 0.0}, "ground_state": {"method": "r²SCAN+rVV10", "program": "dft", "energy_above_hull_meV_per_atom": 18, "magnetic_order": "antiferromagnetic"}, "notes_on_the_results": {"notes": ["Electrons: 0.23 mₑ along c, 2.29 along b and 440 along a, with a harmonic mean of 0.63. Within the layers the mass runs from 0.23 mₑ along c to 2.29 along b, with a harmonic mean of 0.42. Their density-of-states mass, with all bands and valleys, is 3.42 mₑ. Two bands of one spin meet at the edge, to within 5 meV.", "Holes: 0.38 mₑ along c, 2.48 along b and 770 along a, with a harmonic mean of 0.98. Within the layers the mass runs from 0.38 mₑ along c to 2.48 along b, with a harmonic mean of 0.65. Their density-of-states mass, with all bands and valleys, is 4.55 mₑ. Two bands of one spin meet at the edge, to within 5 meV.", "The gap of these bands, 0.91 eV, is well under HSE06's, 2.31, so a light band's mass is probably too light.", "The magnetic cell is twice as large as the crystal's primitive cell. That folds the bands, so the next band can be the same one, brought from another wavevector.", "The remaining notes are on the crystal's structure and ground state.", "The crystal lies 18 meV per atom above another structure of this formula, one built by analogy with a form of NbOF₃, in space group P2_12_12_1."]}, "run_times": {"this_property": ["r²SCAN+rVV10 single point with band energies, 7 runs (20 atoms, 192 k-points, spin-polarised): from 14 s (bands at 1 k-point) to 44 s (bands at 237 k-points) on 16 vCPUs, summing to 3.8 min.", "BoltzTraP2, band interpolation and Boltzmann transport (20 atoms, 20 bands, 748 irreducible k-points): 32 s on 4 vCPUs (AMD EPYC).", "Together these used 62 vCPU-minutes."]}}